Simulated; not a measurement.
{"material": "amorphous SiO₂/largely crystalline HfO₂ with an oxide layer of 50% Ca and 50% Ta", "family": "dipole layers between amorphous silica and largely crystalline hafnia", "design": {"dopant": "Ta", "codopant": "Ca", "share": 50}, "added_cations_1e14_per_cm2": {"Ca": 3.63, "Ta": 3.63}, "method": "Learned potentials made this structure. NEP89 quenched the two films, and PET-MAD relaxed them, and then, with every mass set to 25 u, melted the middle of the stack at 5000 K, held it at 3200 K for 4.5 ps, cooled it to 1400 K in 9 ps and then to 100 K, and relaxed it. r²SCAN at 500 eV (PAW, Γ point, dipole correction) then relaxed it for up to 12 steps, towards 0.12 eV/Å. Atoms tagged 0 stayed where the potentials put them, and those tagged 2 moved as one body. The undoped stacks' and crystalline oxides' values were calculated beforehand in the DFT code, with the same PAW files. A threshold shift is the vacuum step of a blank, which is the same stack with a layer of HfO₂, less this stack's.", "check_against_measurements": "This method missed its check: for six elements, differences between mean shifts were 0.32 V off, where 0.25 was allowed and predicting no change gives 0.44. That supports a large change's direction, and not its size. The other quantities are unchecked. No measured shift was compared for Ca.", "limits": "There is no silicon channel, gate metal or fixed charge, and the layer was put at the interface by hand. The potentials have no explicit long-range electrostatics. PET-MAD's energies favour large dipoles more than r²SCAN's do, so it probably exaggerates differences between layers. The slab's free faces can set its gap. The melt's height is fixed by an assumed volume for each oxide, which the added thickness mostly repeats.", "note": "This is one small glass. Its step scatters from glass to glass by 0.6 to 1.2 V, depending on the layer, so only the mean of many is a prediction. A state's shares are as the DFT code divides it among the atoms, and another division would give other shares.", "zero_of_the_shifts": "The blank only adds HfO₂ to HfO₂, which should shift nothing, yet its vacuum step lies 0.26 ± 0.05 V from that of the stack with no layer, for an unknown cause. So the zero of these shifts is unsure by about that much, and those from the blank were mostly more negative than the measured ones.", "threshold_shift_of_all_cells_V": {"mean": -0.554, "standard_error": 0.076, "cells": 128, "mean_from_the_stack_with_no_layer": -0.289}, "r2SCAN": {"vacuum_step_hafnia_less_silica_eV": -2.864, "slab_gap_eV": 2.569, "highest_filled_state_shares": {"O": 0.94, "Si": 0.04, "Hf": 0.0, "Ca": 0.02, "Ta": 0.0}, "lowest_empty_state_shares": {"O": 0.39, "Si": 0.0, "Hf": 0.6, "Ca": 0.0, "Ta": 0.01}, "threshold_shift_V": 1.024, "largest_force_left_eV_per_angstrom": 0.094, "dopants": {"Ca": {"effective_coordination_number": 4.36, "oxygen_bond_angstrom": 2.316, "share_of_its_oxygens_on_Si": 0.6, "share_of_its_oxygens_on_Hf": 0.2}, "Ta": {"effective_coordination_number": 4.75, "oxygen_bond_angstrom": 1.924, "share_of_its_oxygens_on_Si": 0.2, "share_of_its_oxygens_on_Hf": 0.65}}, "Si_O_Si_bridges": 43, "oxygens_on_one_Si": 10, "O_O_bonds": 0}, "structure_from_the_learned_potentials": {"cell_angstrom": [10.5, 10.5, 29.0], "elements": "O Si O Si O O Si Si O Si O Si O O O O Si O O O O Si Si O O O Si O O O O O Si O O O O Si O O O O Si O O Si Si Si O O O Si O O Si O O O O O O Si Si O O O O O Si Si Si Si O Hf O O Hf O O O Hf Hf O O O Hf O Hf O Hf O O Hf O O O O Hf O O O O O Hf Hf O O Hf Hf O O Hf Hf O Hf O O Hf O O O O O O O O Hf O Hf O Hf O O O O O O Hf O O O Hf Hf Hf O O Ca O O O O O Ta Ca O O Ca O Ta Ca Ta Ta O O O O", "tags": "0011100001111100010101111001100101010111011010111111001101100000000000111122222221121211112122221211111121212222222221211112222111221212111121111111111111111111111111", "positions_angstrom": [[10.264, 2.8, 5.284], [2.263, 7.018, 6.829], [5.312, 5.421, 12.297], [6.989, 0.67, 11.974], [3.438, 6.815, 10.962], [3.798, 2.827, 8.074], [10.419, 5.594, 7.324], [8.931, 3.667, 5.793], [3.517, 6.931, 5.826], [4.221, 4.946, 13.441], [5.722, 1.939, 9.485], [4.431, 2.889, 9.546], [7.104, 3.978, 11.039], [4.279, 10.234, 10.222], [2.628, 7.058, 8.409], [5.298, 7.05, 7.649], [6.586, 6.3, 8.242], [7.291, 9.901, 12.903], [7.691, 7.498, 8.307], [9.088, 6.476, 10.385], [1.378, 5.684, 6.645], [0.084, 10.443, 14.986], [4.114, 2.06, 12.393], [8.978, 2.472, 9.697], [1.062, 0.051, 11.048], [4.754, 1.205, 6.132], [3.985, 2.627, 6.469], [6.891, 10.45, 10.519], [0.956, 10.16, 13.678], [5.816, 10.239, 8.103], [1.142, 0.468, 5.914], [4.6, 5.867, 14.809], [9.658, 3.0, 8.354], [2.637, 5.061, 13.352], [2.437, 2.69, 5.921], [4.32, 1.726, 16.598], [10.167, 6.987, 8.101], [5.891, 5.014, 10.821], [4.808, 4.417, 9.791], [4.359, 3.274, 13.5], [7.506, 3.908, 5.007], [1.343, 8.166, 10.357], [5.596, 0.311, 9.584], [3.308, 9.922, 7.224], [9.674, 4.118, 11.551], [5.055, 7.336, 6.062], [0.632, 9.505, 9.836], [9.084, 7.552, 9.174], [6.389, 6.226, 9.885], [8.12, 1.847, 12.058], [9.546, 9.042, 9.67], [10.225, 5.677, 11.285], [1.452, 8.335, 6.321], [1.031, 9.946, 8.321], [2.202, 6.834, 9.979], [3.63, 2.535, 10.917], [5.306, 8.948, 5.839], [1.145, 5.643, 10.401], [5.516, 1.263, 12.399], [5.923, 6.235, 5.197], [10.247, 4.506, 8.506], [1.723, 9.815, 6.899], [6.281, 4.722, 5.768], [6.855, 5.044, 7.257], [4.933, 3.802, 5.84], [8.547, 2.899, 7.176], [9.44, 5.187, 6.103], [0.447, 2.175, 7.769], [0.943, 2.064, 6.2], [4.836, 10.209, 6.797], [1.983, 10.39, 12.437], [8.482, 3.129, 11.102], [2.129, 5.677, 18.025], [0.56, 9.533, 18.305], [0.614, 6.35, 23.93], [0.609, 8.792, 23.991], [9.363, 2.404, 23.569], [2.36, 6.399, 21.971], [4.109, 6.349, 23.928], [2.361, 1.152, 21.987], [2.36, 7.645, 23.56], [6.117, 0.658, 16.508], [9.273, 10.489, 18.428], [9.36, 9.124, 22.178], [7.572, 7.684, 20.276], [5.862, 2.404, 23.569], [4.322, 7.749, 19.92], [5.905, 1.186, 19.885], [0.505, 2.638, 19.82], [2.549, 6.481, 19.888], [5.857, 6.403, 21.97], [5.686, 4.739, 18.192], [0.613, 4.987, 22.453], [2.36, 3.87, 22.172], [7.611, 8.792, 23.993], [0.611, 3.549, 23.988], [6.245, 2.263, 18.048], [9.36, 7.648, 23.562], [4.276, 2.433, 19.681], [1.953, 8.244, 19.091], [7.518, 5.146, 20.251], [6.649, 7.265, 18.058], [1.826, 6.833, 15.374], [9.205, 6.47, 19.895], [4.111, 10.239, 22.469], [0.614, 0.074, 20.271], [9.363, 6.4, 21.974], [0.706, 4.16, 18.324], [7.612, 10.24, 22.472], [5.862, 3.875, 22.174], [7.612, 1.107, 23.946], [2.361, 2.402, 23.569], [0.611, 10.239, 22.47], [9.364, 3.87, 22.17], [7.614, 4.986, 22.451], [0.614, 1.105, 23.946], [4.109, 8.79, 23.99], [9.365, 1.355, 19.886], [4.112, 1.104, 23.945], [2.409, 2.95, 18.315], [4.108, 5.27, 20.317], [9.636, 7.991, 18.653], [9.161, 2.487, 17.993], [5.862, 9.128, 22.182], [7.614, 3.549, 23.984], [5.861, 1.156, 21.987], [5.86, 7.646, 23.56], [0.715, 9.902, 16.384], [7.724, 8.992, 18.653], [4.068, 0.001, 20.359], [4.11, 4.986, 22.453], [2.36, 9.125, 22.178], [7.635, 2.485, 20.104], [9.362, 1.151, 21.988], [0.676, 5.53, 20.228], [7.609, 6.352, 23.924], [2.398, 0.161, 18.355], [2.343, 1.496, 19.851], [5.692, 10.182, 18.392], [9.242, 9.618, 14.756], [4.11, 3.547, 23.985], [7.552, 3.855, 18.577], [3.82, 9.198, 18.654], [5.882, 6.428, 19.752], [7.576, 10.412, 20.298], [7.908, 4.153, 16.365], [1.878, 3.254, 14.56], [10.401, 1.6, 15.069], [2.743, 1.32, 12.924], [7.714, 1.549, 15.681], [9.31, 5.034, 18.492], [10.418, 6.364, 12.68], [7.402, 9.204, 14.688], [6.58, 6.061, 16.102], [7.449, 9.515, 16.694], [7.189, 7.436, 14.571], [1.834, 7.201, 13.031], [0.329, 3.811, 16.368], [3.192, 6.246, 16.292], [4.752, 8.486, 11.424], [9.126, 2.724, 16.144], [4.294, 3.17, 17.76], [2.981, 9.168, 12.541], [3.514, 4.259, 16.4], [3.941, 7.755, 17.135], [5.652, 10.06, 14.991]]}, "structure_after_r2SCAN": {"cell_angstrom": [10.5, 10.5, 29.0], "elements": "O Si O Si O O Si Si O Si O Si O O O O Si O O O O Si Si O O O Si O O O O O Si O O O O Si O O O O Si O O Si Si Si O O O Si O O Si O O O O O O Si Si O O O O O Si Si Si Si O Hf O O Hf O O O Hf Hf O O O Hf O Hf O Hf O O Hf O O O O Hf O O O O O Hf Hf O O Hf Hf O O Hf Hf O Hf O O Hf O O O O O O O O Hf O Hf O Hf O O O O O O Hf O O O Hf Hf Hf O O Ca O O O O O Ta Ca O O Ca O Ta Ca Ta Ta O O O O", "tags": "0011100001111100010101111001100101010111011010111111001101100000000000111122222221121211112122221211111121212222222221211112222111221212111121111111111111111111111111", "positions_angstrom": [[10.264, 2.8, 5.284], [2.263, 7.018, 6.829], [5.321, 5.307, 12.262], [7.189, 0.651, 11.907], [3.438, 6.677, 10.931], [3.798, 2.827, 8.074], [10.419, 5.594, 7.324], [8.931, 3.667, 5.793], [3.517, 6.931, 5.826], [4.271, 4.753, 13.384], [5.805, 1.967, 9.416], [4.485, 2.862, 9.508], [7.148, 3.959, 11.0], [4.504, 10.248, 10.337], [2.628, 7.058, 8.409], [5.298, 7.05, 7.649], [6.586, 6.3, 8.242], [7.548, 9.84, 12.753], [7.691, 7.498, 8.307], [9.062, 6.466, 10.38], [1.378, 5.684, 6.645], [0.212, 10.09, 14.848], [4.264, 1.889, 12.317], [9.028, 2.478, 9.721], [1.192, -0.003, 11.016], [4.754, 1.205, 6.132], [3.985, 2.627, 6.469], [7.132, 10.573, 10.399], [1.13, 9.877, 13.568], [5.816, 10.239, 8.103], [1.142, 0.468, 5.914], [4.71, 5.623, 14.754], [9.658, 3.0, 8.354], [2.681, 4.864, 13.39], [2.437, 2.69, 5.921], [4.366, 1.403, 16.367], [10.167, 6.987, 8.101], [5.921, 4.971, 10.783], [4.837, 4.393, 9.756], [4.451, 3.101, 13.447], [7.506, 3.908, 5.007], [1.382, 8.129, 10.345], [5.748, 0.344, 9.573], [3.308, 9.922, 7.224], [9.69, 4.16, 11.607], [5.055, 7.336, 6.062], [0.667, 9.467, 9.824], [9.088, 7.548, 9.172], [6.368, 6.24, 9.895], [8.255, 1.879, 12.106], [9.578, 9.019, 9.698], [10.211, 5.717, 11.301], [1.452, 8.335, 6.321], [1.031, 9.946, 8.321], [2.196, 6.774, 9.959], [3.735, 2.454, 10.897], [5.306, 8.948, 5.839], [1.115, 5.624, 10.408], [5.715, 1.198, 12.371], [5.923, 6.235, 5.197], [10.247, 4.506, 8.506], [1.723, 9.815, 6.899], [6.281, 4.722, 5.768], [6.855, 5.044, 7.257], [4.933, 3.802, 5.84], [8.547, 2.899, 7.176], [9.44, 5.187, 6.103], [0.447, 2.175, 7.769], [0.943, 2.064, 6.2], [4.836, 10.209, 6.797], [2.156, 10.206, 12.343], [8.546, 3.15, 11.113], [2.171, 5.35, 17.834], [0.626, 9.179, 18.132], [0.664, 6.008, 23.707], [0.658, 8.45, 23.769], [9.413, 2.062, 23.346], [2.409, 6.057, 21.749], [4.159, 6.007, 23.706], [2.41, 0.81, 21.765], [2.409, 7.303, 23.338], [6.155, 0.316, 16.273], [9.33, 10.138, 18.204], [9.41, 8.782, 21.956], [7.614, 7.358, 20.073], [5.912, 2.062, 23.346], [4.392, 7.409, 19.751], [5.97, 0.85, 19.655], [0.546, 2.285, 19.599], [2.609, 6.142, 19.682], [5.907, 6.061, 21.748], [5.718, 4.388, 17.977], [0.662, 4.645, 22.231], [2.41, 3.528, 21.949], [7.661, 8.45, 23.771], [0.661, 3.207, 23.765], [6.299, 1.917, 17.823], [9.41, 7.306, 23.339], [4.331, 2.079, 19.454], [2.022, 7.914, 18.931], [7.559, 4.802, 20.034], [6.828, 6.844, 17.845], [1.927, 6.721, 15.298], [9.239, 6.12, 19.669], [4.16, 9.897, 22.247], [0.656, -0.27, 20.063], [9.413, 6.058, 21.752], [0.763, 3.828, 18.114], [7.662, 9.898, 22.249], [5.912, 3.533, 21.952], [7.662, 0.765, 23.724], [2.411, 2.06, 23.347], [0.66, 9.897, 22.248], [9.414, 3.528, 21.947], [7.664, 4.644, 22.228], [0.664, 0.763, 23.723], [4.158, 8.448, 23.767], [9.403, 1.016, 19.654], [4.162, 0.762, 23.722], [2.463, 2.625, 18.118], [4.158, 4.918, 20.097], [9.706, 7.645, 18.462], [9.19, 2.125, 17.765], [5.912, 8.786, 21.959], [7.664, 3.207, 23.762], [5.911, 0.814, 21.765], [5.91, 7.304, 23.338], [0.848, 9.546, 16.234], [7.8, 8.643, 18.424], [4.136, -0.338, 20.158], [4.16, 4.644, 22.23], [2.409, 8.783, 21.956], [7.683, 2.15, 19.88], [9.411, 0.809, 21.766], [0.722, 5.192, 20.026], [7.659, 6.01, 23.702], [2.465, -0.168, 18.165], [2.392, 1.169, 19.632], [5.744, 9.836, 18.17], [9.393, 9.227, 14.623], [4.16, 3.205, 23.763], [7.591, 3.523, 18.327], [3.88, 8.867, 18.493], [5.938, 6.088, 19.526], [7.628, 10.074, 20.075], [7.958, 3.826, 16.166], [2.078, 2.904, 14.489], [10.482, 1.23, 14.957], [2.921, 1.116, 12.879], [7.778, 1.19, 15.481], [9.364, 4.676, 18.292], [10.424, 6.455, 12.666], [7.535, 8.938, 14.434], [6.776, 5.801, 15.796], [7.485, 9.142, 16.464], [7.24, 7.194, 14.194], [1.937, 7.071, 12.963], [0.385, 3.48, 16.186], [3.255, 5.962, 16.138], [4.855, 8.297, 11.226], [9.183, 2.386, 15.922], [4.346, 2.841, 17.54], [3.158, 8.991, 12.426], [3.529, 3.933, 16.204], [4.076, 7.392, 17.04], [5.76, 9.773, 14.718]]}, "run_times": ["melt and quench of 2 cells with the learned potential PET-MAD, 64 runs (166 atoms): 2,098 to 5,606 s each on 4 vCPUs (AMD EPYC, Intel Xeon).", "r²SCAN relaxation, 128 runs (166 atoms): 123 to 838 s each on 16 vCPUs (AMD EPYC, Intel Xeon).", "HSE06 single point, 4 runs (166 atoms): 647 to 908 s each on 16 vCPUs (AMD EPYC, Intel Xeon)."]}